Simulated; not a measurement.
{"material": "amorphous Si₁O₁.₇₁N₀.₁₉ on 4H-SiC", "family": "amorphous insulators on GaN and silicon carbide", "design": {"channel": "4H-SiC", "host": "Si", "guest": "Si", "share": 0.5, "nitrogen": 0.1}, "what": "one cell of amorphous Si₁O₁.₇₁N₀.₁₉", "formula": "N8O70Si41", "method": "Quenched from the melt with the learned potential PET-MAD, which also gave the vibrations, and relaxed with its cell in r²SCAN (our DFT code). The gap with vibrations is from one snapshot, so its difference from the gap at rest is noisy. A gap is at Γ. It passes over one filled level for every 20 anions, and up to as many empty ones that are spread over fewer than ten atoms. The optical permittivity is from r²SCAN in VASP.", "check_against_measurements": {"summary": "Barriers for holes were compared with 18 photoemission values from three groups, mostly of simple oxides on GaN. A change of insulator within one group's values was 0.63 eV off, against 1.03 eV for predicting no change, but among the metal oxides alone it was hardly better than predicting no change. Barriers for electrons failed the same check (1.6 eV off, no better than no change), and oxynitrides, the interface's own dipole and the other properties are unchecked.", "properties": {"barrier for holes": {"bar": "missed, with an error in a change of 0.63 eV, where 0.5 was allowed and predicting no change gives 1.03", "least_change_taken_as_resolved": "0.65 eV"}}, "failed": {"barrier for electrons": "an error in a change of 1.63 eV, against a bar of 0.50 and 1.60 for predicting no change"}}, "known_limit": "Against 12 measured cases on GaN and SiC, ten of this method's conduction edges were within about 0.8 eV, as often high as low. MgO's was about 3 eV too low, and that of an oxide of Al and Ti 1.5 eV too high. So a change in the barrier for electrons between insulators was no better than predicting none.", "caveats": ["By our own rule, a cell is partly crystallised if its cations' strongest Bragg peak is over half a perfect crystal's. Glassy ones have 0.15 to 0.4 of it, and some lie between.", "The hybrid's gaps of these glasses can miss those of real films by about 2 eV either way. Silica's is 9.9 eV against a measured 8.9 (Afanas'ev and Stesmans, 2000), and MgO's barriers on GaN are 2.3 eV for holes and 0.1 for electrons, against a measured 1.2 and 2.8 (Supardan and colleagues, 2019)."], "quench_ps": 13.8, "partly_crystallised": false, "density_g_cm3": 2.231, "optical_permittivity_zz": 2.255, "gap_ev": {"r2scan": 5.714, "hse06": 6.745, "dielectric_dependent_pbe0": 9.429, "dielectric_dependent_pbe0_with_vibrations": 9.157}, "cations": {"Si": {"anions_around": 3.976, "median_bond_angstrom": 1.628}}, "largest_force_left_ev_angstrom": 0.034, "structure_from_learned_potential": {"lattice_angstrom": [[12.097, 0.0, 0.0], [0.0, 12.097, 0.0], [0.0, 0.0, 12.097]], "sites_fractional": [["O", 0.6749, 0.0453, 0.237], ["Si", 0.7939, 0.0943, 0.2701], ["Si", 0.9079, 0.1083, 0.4824], ["Si", 0.862, 0.9504, 0.1027], ["O", 0.9224, 0.6614, 0.044], ["O", 0.8135, 0.4862, 0.4226], ["O", 0.9162, 0.5598, 0.2278], ["O", 0.5955, 0.9005, 0.0328], ["O", 0.7971, 0.2465, 0.9632], ["Si", 0.9232, 0.4844, 0.3412], ["O", 0.6231, 0.3842, 0.9825], ["Si", 0.7271, 0.4257, 0.5128], ["O", 0.8153, 0.4363, 0.8778], ["N", 0.6268, 0.3264, 0.464], ["Si", 0.5767, 0.1145, 0.1745], ["Si", 0.5957, 0.8477, 0.4557], ["O", 0.4705, 0.0392, 0.1445], ["Si", 0.1132, 0.6344, 0.6507], ["N", 0.9294, 0.357, 0.279], ["Si", 0.463, 0.9594, 0.6552], ["O", 0.1457, 0.0158, 0.2724], ["O", 0.8184, 0.3804, 0.6049], ["O", 0.1992, 0.092, 0.4852], ["O", 0.4, 0.9331, 0.9585], ["O", 0.7991, 0.1241, 0.4017], ["O", 0.4823, 0.4153, 0.3161], ["Si", 0.5285, 0.2808, 0.5637], ["O", 0.1623, 0.6744, 0.532], ["Si", 0.2022, 0.4945, 0.1424], ["N", 0.4561, 0.3909, 0.6242], ["O", 0.2984, 0.5033, 0.2333], ["O", 0.5301, 0.9253, 0.547], ["Si", 0.2961, 0.4434, 0.9135], ["O", 0.4881, 0.496, 0.1207], ["O", 0.3949, 0.7253, 0.8825], ["O", 0.2359, 0.3119, 0.6708], ["O", 0.7248, 0.8768, 0.4854], ["O", 0.0495, 0.1876, 0.1895], ["Si", 0.7948, 0.9299, 0.5842], ["Si", 0.9354, 0.3204, 0.6262], ["O", 0.9197, 0.7362, 0.8454], ["O", 0.7485, 0.761, 0.9705], ["O", 0.9157, 0.1931, 0.5879], ["Si", 0.1203, 0.3998, 0.4531], ["Si", 0.3353, 0.1021, 0.502], ["O", 0.1069, 0.5895, 0.1436], ["Si", 0.6445, 0.0998, 0.7193], ["Si", 0.5126, 0.5209, 0.6066], ["Si", 0.981, 0.5649, 0.1072], ["O", 0.6228, 0.1539, 0.0529], ["O", 0.4974, 0.6079, 0.7085], ["O", 0.6955, 0.3806, 0.2659], ["O", 0.2278, 0.8608, 0.6191], ["Si", 0.3664, 0.8537, 0.8571], ["O", 0.7997, 0.2062, 0.1944], ["O", 0.0049, 0.1205, 0.392], ["Si", 0.8081, 0.3367, 0.2096], ["Si", 0.4572, 0.6744, 0.4364], ["O", 0.569, 0.7201, 0.4963], ["O", 0.2551, 0.5063, 0.022], ["O", 0.3647, 0.0395, 0.6155], ["O", 0.3515, 0.0248, 0.3883], ["Si", 0.7532, 0.3702, 0.9802], ["Si", 0.2331, 0.7874, 0.5071], ["O", 0.6934, 0.1211, 0.841], ["Si", 0.0596, 0.3083, 0.2431], ["Si", 0.5854, 0.3305, 0.3253], ["N", 0.5553, 0.8526, 0.3268], ["O", 0.2471, 0.4182, 0.4931], ["O", 0.524, 0.5604, 0.9177], ["O", 0.9995, 0.472, 0.9865], ["O", 0.3325, 0.5295, 0.8189], ["O", 0.0427, 0.5017, 0.4046], ["Si", 0.2168, 0.9969, 0.3851], ["O", 0.9061, 0.9855, 0.5329], ["Si", 0.434, 0.5168, 0.2423], ["Si", 0.9416, 0.78, 0.7219], ["N", 0.4626, 0.6436, 0.297], ["O", 0.1374, 0.5072, 0.6794], ["O", 0.5503, 0.2181, 0.2582], ["O", 0.3544, 0.7542, 0.4687], ["O", 0.8048, 0.0361, 0.0156], ["Si", 0.6793, 0.8061, 0.077], ["O", 0.5368, 0.0283, 0.7418], ["Si", 0.1445, 0.3864, 0.7361], ["Si", 0.4387, 0.6119, 0.8282], ["O", 0.603, 0.2093, 0.6509], ["Si", 0.9465, 0.4211, 0.8767], ["N", 0.9981, 0.3591, 0.7611], ["Si", 0.5152, 0.7622, 0.2341], ["O", 0.131, 0.3093, 0.3562], ["O", 0.4214, 0.8623, 0.7354], ["O", 0.8327, 0.8341, 0.67], ["O", 0.7328, 0.0305, 0.6475], ["Si", 0.1692, 0.837, 0.7364], ["O", 0.7745, 0.8627, 0.1529], ["O", 0.6461, 0.5093, 0.5804], ["Si", 0.5103, 0.4545, 0.997], ["O", 0.236, 0.8847, 0.8398], ["O", 0.8107, 0.4084, 0.0947], ["O", 0.1838, 0.8701, 0.4143], ["O", 0.1896, 0.3795, 0.8629], ["Si", 0.8825, 0.7627, 0.9692], ["O", 0.4387, 0.5596, 0.5024], ["O", 0.9825, 0.6697, 0.6536], ["Si", 0.4686, 0.9245, 0.0732], ["O", 0.6129, 0.7158, 0.1476], ["O", 0.4262, 0.8211, 0.147], ["Si", 0.7255, 0.1321, 0.9697], ["O", 0.4075, 0.3774, 0.9521], ["O", 0.0399, 0.8721, 0.729], ["O", 0.9394, 0.8745, 0.0213], ["Si", 0.3286, 0.3437, 0.5742], ["O", 0.1714, 0.7025, 0.75], ["O", 0.0431, 0.3559, 0.5551], ["Si", 0.0281, 0.0785, 0.2656], ["N", 0.3975, 0.2302, 0.5149], ["O", 0.1296, 0.3819, 0.1558], ["N", 0.9078, 0.018, 0.2199]]}, "structure_after_r2scan": {"lattice_angstrom": [[11.962, 0.206, 0.047], [0.206, 12.547, -0.313], [0.047, -0.313, 11.831]], "sites_fractional": [["O", 0.6745, 0.0517, 0.2414], ["Si", 0.795, 0.0971, 0.2725], ["Si", 0.912, 0.1064, 0.4857], ["Si", 0.861, 0.9473, 0.101], ["O", 0.9294, 0.6683, 0.0522], ["O", 0.812, 0.4773, 0.4246], ["O", 0.9003, 0.5546, 0.2299], ["O", 0.5929, 0.8972, 0.0406], ["O", 0.7941, 0.2329, 0.9662], ["Si", 0.9201, 0.4788, 0.3385], ["O", 0.6159, 0.3727, 0.9716], ["Si", 0.7271, 0.4184, 0.5126], ["O", 0.8105, 0.4148, 0.8748], ["N", 0.6281, 0.3219, 0.4643], ["Si", 0.5725, 0.1145, 0.1788], ["Si", 0.6045, 0.8392, 0.4568], ["O", 0.4675, 0.0389, 0.1572], ["Si", 0.1126, 0.6418, 0.6346], ["N", 0.9325, 0.3553, 0.2694], ["Si", 0.4627, 0.9617, 0.6578], ["O", 0.1503, 0.0132, 0.2673], ["O", 0.8179, 0.3725, 0.6034], ["O", 0.2016, 0.0951, 0.4835], ["O", 0.395, 0.9379, 0.9711], ["O", 0.7999, 0.1251, 0.4084], ["O", 0.4824, 0.4205, 0.3217], ["Si", 0.5304, 0.2809, 0.5653], ["O", 0.1681, 0.6833, 0.5191], ["Si", 0.199, 0.4886, 0.1507], ["N", 0.4549, 0.3954, 0.6184], ["O", 0.2957, 0.4999, 0.2437], ["O", 0.5388, 0.9155, 0.5554], ["Si", 0.2911, 0.4648, 0.9111], ["O", 0.4849, 0.4866, 0.1213], ["O", 0.4152, 0.7373, 0.8881], ["O", 0.2351, 0.3246, 0.6685], ["O", 0.7353, 0.8702, 0.4806], ["O", 0.054, 0.1813, 0.1829], ["Si", 0.7995, 0.933, 0.5801], ["Si", 0.9386, 0.3173, 0.6233], ["O", 0.9186, 0.7263, 0.8401], ["O", 0.7501, 0.7578, 0.9708], ["O", 0.9242, 0.1908, 0.5949], ["Si", 0.1208, 0.3949, 0.4466], ["Si", 0.339, 0.1036, 0.4999], ["O", 0.0973, 0.5769, 0.1633], ["Si", 0.6406, 0.1027, 0.7159], ["Si", 0.5114, 0.5197, 0.6063], ["Si", 0.9735, 0.5668, 0.1132], ["O", 0.6164, 0.1466, 0.0538], ["O", 0.4997, 0.6061, 0.7128], ["O", 0.6927, 0.3755, 0.266], ["O", 0.221, 0.8629, 0.6261], ["Si", 0.3691, 0.8573, 0.8656], ["O", 0.8006, 0.2028, 0.1981], ["O", 0.0068, 0.1224, 0.3909], ["Si", 0.8073, 0.3297, 0.207], ["Si", 0.4645, 0.6758, 0.4403], ["O", 0.5808, 0.7165, 0.4954], ["O", 0.2534, 0.515, 0.0321], ["O", 0.3649, 0.0372, 0.6097], ["O", 0.3578, 0.0264, 0.3814], ["Si", 0.7476, 0.3539, 0.9762], ["Si", 0.2371, 0.7941, 0.5068], ["O", 0.6951, 0.1141, 0.8385], ["Si", 0.0643, 0.3027, 0.2314], ["Si", 0.5824, 0.3312, 0.326], ["N", 0.5585, 0.8454, 0.3287], ["O", 0.2487, 0.4139, 0.4859], ["O", 0.526, 0.5585, 0.9235], ["O", 0.9856, 0.4774, 0.992], ["O", 0.3282, 0.5548, 0.8285], ["O", 0.0414, 0.4946, 0.4019], ["Si", 0.2231, 0.998, 0.3817], ["O", 0.9115, 0.9869, 0.5305], ["Si", 0.4323, 0.5162, 0.2465], ["Si", 0.9391, 0.7839, 0.7227], ["N", 0.4628, 0.6431, 0.2958], ["O", 0.1272, 0.5163, 0.6599], ["O", 0.5429, 0.2219, 0.2592], ["O", 0.3642, 0.7603, 0.4796], ["O", 0.8016, 0.0287, 0.0143], ["Si", 0.6796, 0.8058, 0.0811], ["O", 0.5312, 0.0398, 0.7413], ["Si", 0.1396, 0.4054, 0.7257], ["Si", 0.4442, 0.6188, 0.8367], ["O", 0.6022, 0.2132, 0.6558], ["Si", 0.9427, 0.4223, 0.877], ["N", 0.9997, 0.368, 0.755], ["Si", 0.514, 0.7583, 0.2347], ["O", 0.136, 0.3046, 0.3463], ["O", 0.4202, 0.8753, 0.7422], ["O", 0.8333, 0.8491, 0.6757], ["O", 0.7284, 0.0354, 0.6345], ["Si", 0.1667, 0.8322, 0.7446], ["O", 0.7751, 0.8661, 0.1554], ["O", 0.6463, 0.504, 0.5829], ["Si", 0.5073, 0.4518, 0.991], ["O", 0.2342, 0.8723, 0.8535], ["O", 0.8036, 0.3958, 0.0921], ["O", 0.1957, 0.8768, 0.4134], ["O", 0.1803, 0.415, 0.8559], ["Si", 0.8852, 0.7578, 0.9693], ["O", 0.4418, 0.5665, 0.503], ["O", 0.9821, 0.6847, 0.6359], ["Si", 0.4656, 0.9239, 0.086], ["O", 0.6141, 0.7151, 0.1424], ["O", 0.4228, 0.823, 0.1529], ["Si", 0.7236, 0.1243, 0.9703], ["O", 0.4011, 0.3893, 0.9349], ["O", 0.0362, 0.8699, 0.7471], ["O", 0.9399, 0.8692, 0.0167], ["Si", 0.3294, 0.3451, 0.57], ["O", 0.1708, 0.702, 0.7422], ["O", 0.0426, 0.3497, 0.5458], ["Si", 0.0322, 0.0793, 0.2605], ["N", 0.3999, 0.2275, 0.5179], ["O", 0.1364, 0.3739, 0.1469], ["N", 0.9106, 0.0195, 0.2172]]}, "run_times": ["r²SCAN and HSE06 on the channel's crystal in our DFT code (8 atoms): 8 s on 16 vCPUs (Intel Xeon).", "melt, quench and vibrations of the glass with PET-MAD, 6 runs (119 atoms): 1,652 to 2,579 s each on 4 vCPUs (AMD EPYC).", "r²SCAN relaxation of the glass in our DFT code, 6 runs (119 atoms): 101 to 241 s each on 16 vCPUs (AMD EPYC, Intel Xeon).", "levels of the glass in our DFT code, once with HSE06 and twice with dielectric-dependent PBE0, 6 runs (119 atoms): 208 to 285 s each on 16 vCPUs (AMD EPYC).", "melt and quench of the insulator on the channel with PET-MAD, 10 runs (290 atoms): 1,496 to 2,733 s each on 16 vCPUs (AMD EPYC).", "r²SCAN relaxation of the stack in our DFT code, 10 runs (386 atoms): 144 to 553 s each on 16 vCPUs (AMD EPYC, Intel Xeon)."]}